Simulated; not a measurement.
{"formula": "ScAl3", "space_group": "Pm-3m", "property": "relaxed structure and ground state", "method": {"name": "PBEsol", "program": "dft", "in_general": "The crystal is relaxed with density functional theory in a plane-wave PAW code, using PBEsol, a GGA functional, with spin. DFT starts from a learned potential's guess (PET-MAD or PET-OMat) where that lies near the starting structure, and from the starting structure too where the guess goes far. A few collinear magnetic orders are tried wherever a moment survives, and the relaxation keeps the starting symmetry unless such an order lowers it. All this is at 0 K, for perfectly ordered crystals, without zero-point energy, spin–orbit coupling, a Hubbard U or long-range dispersion forces."}, "structure": {"cell": {"a": 4.072}, "sites": [["Sc", "1a", 0, 0, 0], ["Al", "3c", 0, 0.5, 0.5]], "relaxed_in": "PBEsol", "starting_structure": "a calculated one from the Materials Project", "before_relaxation": {"space_group": "Pm-3m", "cell": {"a": 4.088}, "sites": [["Sc", "1a", 0, 0, 0], ["Al", "3c", 0, 0.5, 0.5]]}}, "values": {"volume_Å3_per_atom": 16.87, "density_g_per_cm3": 3.1, "formation_energy_eV_per_atom": -0.473, "band_gap_eV": 0.0, "magnetic_order": "none"}, "notes_on_the_results": {"notes": ["Relaxed ScAl₃: space group Pm-3m, 4 atoms in the primitive cell, 16.87 Å³ per atom, 3.10 g/cm³", "Neighbours: Sc has 12 Al at 2.88 Å [cuboctahedron]. Al has 4 Sc at 2.88 Å and 8 Al at 2.88 Å [cuboctahedron].", "Formation energy: −0.473 eV per atom, from hcp Sc (space group P6_3/mmc) and fcc Al (space group Fm-3m).", "Magnetism: no moments survive from a start with parallel spins.", "Band gap (PBEsol): none, so it is a metal. The density of states at the Fermi level, averaged over about 0.1 eV, is 0.32 per eV per atom."]}, "run_times": {"this_calculation": ["PBEsol single point, 3 runs (4 atoms): from 1 s (500 k-points, light settings) to 2 s (500 k-points, spin-polarised, light settings) on 4 vCPUs (Intel Xeon), summing to 5 s.", "PBEsol relaxation, 2 runs (4 atoms): 4 s (9×9×9 k-mesh, 5 steps) and 9 s (3,456 k-points, 4 steps) on 4 vCPUs (Intel Xeon).", "PBEsol single point with band energies (4 atoms, 686 k-points, bands at 140 k-points): 2 s on 4 vCPUs (AMD EPYC).", "Together these used 80 vCPU-seconds."]}}